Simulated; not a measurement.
{"property": "capture of carriers at a defect's level", "host": "β-Ga₂O₃", "formula": "Ga2O3", "space_group": "C2/m", "defect": "Ti on a site of Ga next to Zn on a site of Ga", "symbol": "Ti_Ga–Zn_Ga", "level": "(+1/0)", "lies_on": "site 1 of Ga's 2 kinds (4 O at a mean 1.84 Å in the crystal) and site 2 of Ga's 2 kinds (6 O at a mean 2.00 Å in the crystal)", "series": ["Capture at the levels of Ti_Ga–Zn_Ga in β-Ga₂O₃", "Capture at the (+1/0) level of Ti_Ga in β-Ga₂O₃, alone and with a neighbouring defect", "Capture at the (+1/0) level of Zn_Ga in β-Ga₂O₃, alone and with a neighbouring defect"], "method": "Every value is calculated by DFT, and not measured, in our plane-wave PAW DFT code. Each is under its method's name: the screened hybrid HSE06; DD-r²SCAN, which is r²SCAN with a share of 1/ε∞ = 0.265 of unscreened exact exchange; the middle-range hybrid HISS; or plain r²SCAN, whose gap is too narrow. The cell has 170 sites, on r²SCAN's lattice, with one mean-value k-point and smooth cutoffs centred on 510 eV (HSE06 and HISS) and 540 eV (DD-r²SCAN and r²SCAN). Each charge's start came from a search of many sites, shapes and spins in r²SCAN and HSE06, on an earlier build. HSE06 relaxed those starts. To find two states that a downhill path joins, one charge's structure is then given the other charge and relaxed. Each method relaxed both states at those spins, and followed each along the line through the minima, with closed shells kept unpolarised. Lower electronic states were searched for at both minima's structures, and not at the other points. The points take a looser SCF tolerance than the default, which moved a test's energy by under 0.2 meV. Where the carrier leaves its orbital on the defect, the difference of the two curves is extended as a straight line. Levels have Kumagai and Oba's correction (Phys. Rev. B 89, 195205), and count from that method's own band edges. The ions beyond the cell are added, as a second vibration that a point charge displaces, to the relaxation energies, Huang–Rhys factors, light, barriers and cross-sections. Cross-sections follow Alkauskas, Yan and Van de Walle (Phys. Rev. B 90, 075202), on each method's anharmonic curves. All take HSE06's electron–phonon coupling with the bands within 26 meV of the edge, uncorrected for the cell's charge, and a point charge's Sommerfeld factor at HSE06's harmonic mean mass. That analysis is by our own code. There is no spin–orbit coupling, dispersion term, vibrational entropy or narrowing of the gap by vibrations.", "lab_check": {"result": "This kind missed most of the marks that were set before it was compared with measurements. Only its levels passed. The figures are HSE06's, mostly for Si, Ge and GaN, and no gate oxide or silicon nitride was checked.", "levels": "Passed in HSE06 and DD-r²SCAN, and missed in the other two. 55 of 57 were found, and missed by 0.13 eV on average (10% of the gap), and by up to 0.67. DD-r²SCAN's missed by 0.13, HISS's by 0.18 and r²SCAN's by 0.28. Differences within a host missed by 0.14 eV, which is 90% of their mean size, though those over 0.2 eV had the right sign in 93% of pairs. The only three in oxides (Ga₂O₃ and ZnO) were all about 0.4 eV too shallow (34 to 71% of their depth). HSE06's gaps of GaN and AlN are 8% too narrow, and the other hybrids' 5 to 16% too wide. Oxides' gaps may be further off.", "relaxation_energies": "Missed. 20 were too large by 0.17 eV on average (53% of the measured mean), as an offset and not a factor, and the other hybrids' were larger still. In GaN about 0.07 eV of that comes from how the measured ones are defined. Changes within a host were good to 28%, and those over 0.1 eV had the right sign in 96% of pairs. Ten phonon energies were 37% too low, largely as they leave out the ions beyond the cell.", "light": "Missed. All 16 energies were too low, by 0.45 eV on average (17%; DD-r²SCAN's missed by 12% and HISS's by 11%) and by up to 1.3 in ZnO, though changes over 0.2 eV within a host all had the right sign. Ten widths in GaN were within 11% on average, but their order was unreliable.", "cross_sections": "Missed badly. 30 of 44 got a value. The 16 that release under three times their relaxation energy were off by a median factor of 10, and by up to 10⁵. The other 14 were off by a median factor of about 6,000, and by up to 10¹⁰ or more, nearly all too low, as were all 7 at attractive centres.", "barriers": "Missed. The cross-sections' own had a value for only 11, which missed by 0.02 eV on average, or as much as their size. Of the 16 classical barriers on the curves, 8 were under 0.1 eV, and the rest were 0.12 to 2.3 eV. So a high barrier or a small cross-section here doesn't show that the real capture is slow."}, "known_error": "A random sample, of 69 levels of 25 defects, was repeated in HSE06 in a cell about twice as large, at one k-point. In gaps over 2 eV the levels moved by 0.3% of the gap on average, the relaxation energies by 1.5% of their mean and the barriers by 5% of theirs. In narrower gaps those were 1.3%, 7% and 27%, the last mostly in a few cases. Cross-sections typically moved under twofold, but at worst by over 10⁵ (in Ge). By the later, fuller set of those repeats, about one in nine distances between the minima, and one in seven Huang–Rhys factors, moved by 10% or more. Searching 26 crossings in all coordinates changed their barriers by about 20% of their mean, and lowered 5 by over 0.1 eV. In a small cell, VASP's HSE06 repeated 172 sums of the two relaxation energies to 0.3% of their mean in the wider gaps, and to 0.5% in the narrower. In one more it ended in another electronic state, and was 55% higher. A barrier that rests on an extended curve is rough. Searching 61 defects again, with three times the random moves, found a lower state at 7 of their 183 stable charges (4%).", "definitions": "Q is the mass-weighted distance along the straight line from the higher charge's minimum (x = 0) to the lower's (x = 1). A charge's relaxation energy is its energy at the other's structure above its own minimum. Its phonon energy is from the cell's curvature along Q about that minimum, and its Huang–Rhys factor counts the phonons in its relaxation. A barrier on the curves is the least classical energy at which the two states meet, with the carrier at its band's edge. Tunnelling or a crossing off the line can make a real activation energy far lower, and a repulsive centre's field adds to it. Marcus's is (released − λ)²/4λ, for the mean relaxation energy λ, where the two are within twofold. A capture is inverted if it releases more than the final charge's relaxation energy. Light's energies are vertical ones, between the level and that band's edge. They're given where they lie in the gap and both charges keep the carrier on the defect, and don't show that it glows. A width is at half height, for a Gaussian. It takes one vibration along the line for all those in the cell, and so is narrower than they would give wherever soft and stiff ones both take part. A cross-section is for direct capture by many phonons alone, into one final structure, and is the coefficient over √(3kT/m), with the density-of-states mass. It leaves out capture through excited or hydrogen-like states, other vibrations, Auger capture and light, so a real one can be far larger. The carrier is taken to be in its band, though many oxides trap holes by themselves. A host's atom between the sites, with an empty site beside it, has sometimes just swung aside by about 1 Å, with its bonds whole. A small v is a vacancy.", "notes_with_values_in_HSE06_unless_they_name_another_method": ["In this host HSE06 traps a hole with no defect, about 0.24 eV from its band's edge. So a defect binds one only by as much as its level is deeper than that.", "Some of these results are doubtful; see the notes after them."], "band_gap_eV": {"HSE06": 4.21, "DD-r²SCAN": 5.54, "HISS": 5.39, "r²SCAN": 3.02}, "level_above_valence_band_eV": {"HSE06": 0.64, "DD-r²SCAN": 1.38, "HISS": 1.18, "r²SCAN": 0.0}, "distance_between_the_minima_u½Å": {"HSE06": 2.42, "DD-r²SCAN": 2.64, "HISS": 2.73, "r²SCAN": 1.73}, "longest_move_of_an_atom_Å": {"HSE06": 0.24, "DD-r²SCAN": 0.2, "HISS": 0.18, "r²SCAN": 0.16}, "part_of_each_relaxation_energy_from_ions_beyond_the_cell_eV": 0.3, "states": [{"charge": 1, "net_spin_μB": 1, "structure_in_HSE06": "One Ti lies on a 6-fold site of Ga, with 6 O at 1.81 to 2.14 Å. One Zn lies on a 4-fold site of Ga, with 4 O at 1.90 to 1.99 Å. Those two atoms are 3.26 Å apart.", "relaxation_is_a_rough_one_from_an_extended_curve_in": "HSE06 and r²SCAN", "relaxation_energy_eV": {"HSE06": 1.0, "DD-r²SCAN": 1.19, "HISS": 1.28, "r²SCAN": 0.66}, "phonon_energy_meV": {"HSE06": 34, "DD-r²SCAN": 33, "HISS": 33, "r²SCAN": 23}, "Huang_Rhys_factor": {"HSE06": 24.0, "DD-r²SCAN": 31.0, "HISS": 34.0, "r²SCAN": 19.0}}, {"charge": 0, "net_spin_μB": 0, "structure_in_HSE06": "One Ti lies on a 6-fold site of Ga, with 6 O at 1.79 to 2.16 Å. One Zn lies on a 4-fold site of Ga, with 4 O at 1.90 to 2.00 Å. Those two atoms are 3.31 Å apart.", "relaxation_energy_eV": {"HSE06": 1.36, "DD-r²SCAN": 1.43, "HISS": 1.49, "r²SCAN": 0.84}, "phonon_energy_meV": {"HSE06": 38, "DD-r²SCAN": 39, "HISS": 39, "r²SCAN": 39}, "Huang_Rhys_factor": {"HSE06": 31.0, "DD-r²SCAN": 33.0, "HISS": 34.0, "r²SCAN": 18.0}}], "electron_capture": {"reaction": "Ti_Ga–Zn_Ga(+1) + e⁻ → Ti_Ga–Zn_Ga(0)", "centre": "attractive", "energy_released_eV": {"HSE06": 3.57, "DD-r²SCAN": 4.16, "HISS": 4.21, "r²SCAN": 3.02}, "Marcus's_barrier_eV": {"HSE06": 1.21, "DD-r²SCAN": 1.55, "HISS": 1.45, "r²SCAN": 1.72}, "emitted_light_eV": {"HSE06": 2.21, "DD-r²SCAN": 2.73, "HISS": 2.72, "r²SCAN": 2.18}, "its_width_at_0_K_eV": {"HSE06": 0.63, "DD-r²SCAN": 0.61, "HISS": 0.61, "r²SCAN": 0.58}, "absorbed_light_that_frees_the_carrier_eV": {"DD-r²SCAN": 5.35}, "doubts_on_the_cross_section": "The coupling along the line is very weak, as it is where symmetry forbids it, so other vibrations, or a band just past the edge, may carry the capture. An attractive centre often captures much faster through its hydrogen-like states.", "direct_multiphonon_cross_section_at_300_K_cm²": {"HSE06": 8.2e-24, "DD-r²SCAN": "under 1e-24", "HISS": "under 1e-24", "r²SCAN": 3.5e-24}, "in_HSE06": {"coupling_eV_per_u½Å": 0.0037, "coupling_taken_at": "Ti_Ga–Zn_Ga(+1)", "Sommerfeld_factor_at_300_K": 7.7, "coefficient_at_300_K_cm³_per_s": 1.8e-16, "cross_section_cm²": {"150 K": "under 1e-24", "450 K": 1.7e-22}, "its_activation_energy_near_300_K_eV": 0.18}}, "hole_capture": {"reaction": "Ti_Ga–Zn_Ga(0) + h⁺ → Ti_Ga–Zn_Ga(+1)", "centre": "neutral", "energy_released_eV": {"HSE06": 0.64, "DD-r²SCAN": 1.38, "HISS": 1.18, "r²SCAN": 0.0}, "barrier_rests_on_an_extended_curve_in": "HSE06, DD-r²SCAN and r²SCAN", "barrier_on_the_curves_eV": {"HSE06": 0.04, "DD-r²SCAN": 0.01, "HISS": 0.0}, "Marcus's_barrier_eV": {"HSE06": 0.06, "DD-r²SCAN": 0.0, "HISS": 0.01, "r²SCAN": 0.18}, "emitted_light_eV": {"DD-r²SCAN": 0.19}, "absorbed_light_that_frees_the_carrier_eV": {"HSE06": 2.0, "DD-r²SCAN": 2.81, "HISS": 2.67, "r²SCAN": 0.85}, "doubts_on_the_cross_section": "A value over 1.1e-14 cm² passes what s-wave scattering allows at 300 K, so it only shows that the capture is very fast.", "direct_multiphonon_cross_section_at_300_K_cm²": {"HSE06": 4.7e-15, "DD-r²SCAN": 1.8e-14, "HISS": 2e-14, "r²SCAN": 1.6e-17}, "its_range_among_the_hybrids_in_decades": 0.6, "in_HSE06": {"coupling_eV_per_u½Å": 0.026, "coupling_taken_at": "Ti_Ga–Zn_Ga(+1)", "Sommerfeld_factor_at_300_K": 1.0, "coefficient_at_300_K_cm³_per_s": 2.8e-08, "cross_section_cm²": {"150 K": 5.6e-15, "450 K": 4.3e-15}, "its_activation_energy_near_300_K_eV": -0.01}}, "agreement_between_methods": {"the_level_lies": {"in the gap's lower half": "HSE06, DD-r²SCAN, HISS and r²SCAN"}, "the_lower_barrier_on_the_curves_is": {"the hole's": "HSE06, DD-r²SCAN, HISS and r²SCAN"}, "the_electron's_capture_is": {"inverted": "HSE06, DD-r²SCAN, HISS and r²SCAN"}, "the_hole's_capture_is": {"not inverted": "HSE06, HISS and r²SCAN", "inverted": "DD-r²SCAN"}, "range_of_λ_among_the_hybrids_as_percent_of_its_mean": 16}, "atoms_in_HSE06": {"orbital_that_takes_the_carrier": "By Löwdin's projections at x = 0.5 and one k-point, which can make like atoms differ, it has 60% on O6 (mostly p) and 19% on O10 (mostly p), and 3% on the half of the atoms that is furthest from the defect.", "bonds_and_near_distances_that_change_most_Å_from_+1_to_0": ["O6–O10 2.40 → 2.83", "Ga3–O6 2.031 → 1.875", "O6–Ga1 1.904 → 1.802", "O6–Zn1 1.989 → 1.897", "Ga2–O10 2.021 → 1.947", "Ga3–O11 1.946 → 2.008", "O1–Zn1 1.942 → 1.995"], "columns": "atom | place at x = 0, in Å from the defect's middle | move to x = 1, in Å | moments at x = 0 and 1, in μB | Bader charges likewise", "nearest_atoms": ["Ti1 | 0.03 -0.72 1.46 | 0.00 0.01 -0.01 | 0.00 0.00 | 2.43 2.42", "Zn1 | -0.03 0.72 -1.46 | -0.09 0.07 -0.03 | 0.01 0.00 | 1.36 1.35", "O1 | 0.33 0.74 0.45 | 0.01 -0.01 0.00 | 0.00 0.00 | -1.23 -1.22", "O2 | 0.33 -2.22 0.37 | 0.01 0.00 0.00 | 0.00 0.00 | -1.28 -1.29", "O3 | -1.14 -0.80 -1.69 | -0.01 -0.01 0.01 | 0.00 0.00 | -1.33 -1.33", "O4 | 1.34 0.78 -2.78 | -0.02 -0.01 0.00 | 0.00 0.00 | -1.33 -1.33", "O5 | -1.89 -0.74 1.22 | 0.00 0.00 0.00 | 0.00 0.00 | -1.31 -1.31", "O6 | -1.07 2.37 -1.86 | -0.07 0.00 0.17 | 0.67 0.00 | -0.88 -1.33", "O7 | 1.90 -0.74 2.20 | 0.01 -0.01 0.00 | 0.00 0.00 | -1.34 -1.34", "O8 | -0.15 0.77 2.97 | 0.00 -0.01 0.01 | 0.00 0.00 | -1.35 -1.35", "O9 | -0.15 -2.25 2.95 | 0.01 -0.01 0.00 | 0.00 0.00 | -1.35 -1.36", "Ga1 | -0.02 3.89 -1.40 | -0.08 -0.07 0.00 | 0.01 0.00 | 1.98 1.98", "O10 | -0.55 2.31 -4.20 | 0.06 -0.01 -0.24 | 0.23 0.00 | -1.20 -1.34", "Ga2 | 1.47 2.28 -4.09 | -0.04 0.00 -0.01 | 0.00 0.00 | 2.05 2.05", "Ga3 | -3.09 2.30 -2.05 | 0.10 0.01 0.05 | 0.01 0.00 | 2.05 2.05", "O11 | -4.93 2.31 -2.70 | 0.05 0.00 0.00 | 0.00 0.00 | -1.35 -1.34"]}, "curves_in_HSE06": {"columns": "x | Q in u½Å | the cell's energy in eV above its own minimum, of Ti_Ga–Zn_Ga(+1) | of Ti_Ga–Zn_Ga(0). Brackets mark a point that the curve leaves out, as one charge's electrons are changing their state there or before it, and a dash one that wasn't obtained.", "points": ["-1.55 | -3.74 | 2.643 | (7.146)", "-1.19 | -2.87 | 1.435 | 5.429", "-0.81 | -1.97 | 0.625 | 3.669", "-0.42 | -1.02 | 0.158 | 2.200", "0.00 | 0.00 | 0.000 | 1.062", "0.25 | 0.60 | 0.050 | 0.592", "0.50 | 1.21 | 0.191 | 0.261", "0.75 | 1.81 | 0.402 | 0.065", "1.00 | 2.42 | (0.620) | 0.000", "1.37 | 3.31 | (0.849) | 0.139", "1.76 | 4.27 | – | 0.600", "2.16 | 5.24 | – | 1.402", "2.58 | 6.25 | – | 2.603"]}, "host_crystal": {"primitive_cell_Å": ["0.0000 3.0398 0.0000", "-1.3888 0.0000 5.6410", "6.1283 -1.5199 0.0022"], "supercell_matrix": [[-2, -2, -1], [-4, 1, 0], [1, -1, -2]], "nearest_image_Å": 12.6, "means_over_directions_in_r²SCAN": {"optical_permittivity": 3.78, "static_permittivity": 11.0, "mean_longitudinal_optical_phonon_meV": 80}, "masses_of_one_band_and_valley_in_HSE06": {"electron": {"density_of_states": 0.27, "harmonic_mean": 0.27}, "hole": {"density_of_states": 3.7, "harmonic_mean": 3.6}}}, "notes_on_the_results": {"notes_with_values_in_HSE06_unless_they_name_another_method": ["This Ti_Ga–Zn_Ga(0) lies 0.03 eV above the lowest that was found at that charge, which lies on site 2 of Ga's 2 kinds (6 O at a mean 2.00 Å in the crystal) and site 2 of Ga's 2 kinds (6 O at a mean 2.00 Å in the crystal). The level between the two charges' lowest states, which needs a change of site, is at 0.61 eV from the valence band's edge."]}, "run_times": ["HSE06 relaxation and search for lower electronic states in our DFT code, 3 runs (170 atoms): 25 to 32 s each on one H100.", "HSE06 in our DFT code: both charges' relaxations, the points of both curves, and the searches for lower electronic states (170 atoms): 222 s on one H100.", "HSE06 relaxation of the perfect supercell, and band edges in the primitive cell, in our DFT code (170 atoms): 19 s on one H200.", "HSE06 electron–phonon couplings with the band edges in our DFT code (170 atoms): 166 s on one H100.", "DD-r²SCAN in our DFT code: both charges' relaxations, the points of both curves, and the searches for lower electronic states (170 atoms): 263 s on one H100.", "DD-r²SCAN relaxation of the perfect supercell, and band edges in the primitive cell, in our DFT code (170 atoms): 17 s on one H200.", "HISS in our DFT code: both charges' relaxations, the points of both curves, and the searches for lower electronic states (170 atoms): 385 s on one H100.", "HISS relaxation of the perfect supercell, and band edges in the primitive cell, in our DFT code (170 atoms): 51 s on one H200.", "r²SCAN in our DFT code: both charges' relaxations, the points of both curves, and the searches for lower electronic states (170 atoms): 884 s on 32 vCPUs (AMD EPYC 9755).", "r²SCAN relaxation of the perfect supercell, and band edges in the primitive cell, in our DFT code (170 atoms): 20 s on 32 vCPUs (AMD EPYC)."]}